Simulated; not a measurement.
{"formula": "VWMo4", "space_group": "Cmmm", "property": "Bader charges", "method": {"name": "r²SCAN, with Bader's analysis of the density", "program": "our DFT code", "known_error": "In our tests on over 100 crystals, our DFT code's and VASP's mean charges of an element differed by 0.01 e in the median, and by about 0.3 e at most, in perchlorates, where our DFT code's match a calculation with all the electrons."}, "notes": ["A Bader charge is not an oxidation state: in a salt it's usually smaller, and in an alloy it also counts how the atoms share the space.", "Our own script averages the atoms' charges, and gives any maximum of the density on a bond between two like atoms of a non-metal or metalloid to those atoms.", "Electrons between the atoms, as in an electride, count as an atom's unless the density has a maximum there.", "The values leave out spin–orbit coupling."], "structure": {"cell": {"a": 4.422, "b": 9.383, "c": 4.418}, "sites": [["V", "2a", 0, 0, 0], ["W", "2c", 0.5, 0, 0.5], ["Mo", "4i", 0, 0.3332, 0], ["Mo", "4j", 0, 0.1659, 0.5]], "relaxed_in": "r²SCAN", "starting_structure": "a calculated one from the Alexandria database"}, "values": {"mean_charges_e": {"V": 0.8, "W": -0.31, "Mo": -0.12}, "mean_basin_volumes_Å3": {"V": 10.6, "W": 17.3, "Mo": 16.0}}, "ground_state": {"method": "r²SCAN", "program": "our DFT code", "energy_above_hull_meV_per_atom": 0, "magnetic_order": "none"}, "run_times": {"this_property": ["Our DFT code, r²SCAN single point with Bader charges (6 atoms, 972 k-points): 40 s on 4 vCPUs (AMD EPYC)."]}}